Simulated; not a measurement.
{"formula": "LaY9Si8", "space_group": "P2_1", "property": "electric field gradients and quadrupole couplings", "method": {"name": "r²SCAN", "program": "dft", "known_error": "In our tests on 74 crystals, none a known magnet or with a U, 83 quadrupole couplings lay typically 10% from the measured ones, but small ones can be far off, and in four salts with nearly degenerate d orbitals Fe's Mössbauer splittings were mostly 1.6 to 3 times too large."}, "notes": ["The gradients are for atoms at rest. Vzz is the tensor's principal value of largest size. A coupling is the size of eQVzz/h, for the isotope's tabulated quadrupole moment Q (Stone, IAEA, INDC(NDS)-0833, 2021). A site's number counts its element's sites in the structure's order.", "The gradients are those of the magnetic state, whose order, uneven filling of the orbitals or slight distortion can give a site a gradient or an asymmetry that the structure's symmetry forbids. Where it makes a site's atoms differ, the largest is given. An NQR line leaves out the hyperfine field of that order, which would split it."], "caution": "Some of these results are doubtful; see the notes after them.", "values": {"sites": {"La": {"Vzz_1e21_V_per_m2": 9.52, "asymmetry": 0.13, "Vzz_axis": "towards a neighbouring Si", "isotope": "139La", "quadrupole_coupling_size_MHz": 47.4, "highest_NQR_line_MHz": 10.1}, "Y1": {"Vzz_1e21_V_per_m2": 5.42, "asymmetry": 0.21}, "Y2": {"Vzz_1e21_V_per_m2": 3.04, "asymmetry": 0.68}, "Y3": {"Vzz_1e21_V_per_m2": 3.18, "asymmetry": 0.75}, "Y4": {"Vzz_1e21_V_per_m2": -3.68, "asymmetry": 0.73}, "Y5": {"Vzz_1e21_V_per_m2": -3.34, "asymmetry": 0.08}, "Y6": {"Vzz_1e21_V_per_m2": 3.2, "asymmetry": 0.55}, "Y7": {"Vzz_1e21_V_per_m2": 2.98, "asymmetry": 0.85}, "Y8": {"Vzz_1e21_V_per_m2": 4.96, "asymmetry": 0.18}, "Y9": {"Vzz_1e21_V_per_m2": 5.55, "asymmetry": 0.22}, "Si1": {"Vzz_1e21_V_per_m2": 3.59, "asymmetry": 0.39}, "Si2": {"Vzz_1e21_V_per_m2": 2.47, "asymmetry": 0.42}, "Si3": {"Vzz_1e21_V_per_m2": 2.89, "asymmetry": 0.74}, "Si4": {"Vzz_1e21_V_per_m2": 3.49, "asymmetry": 0.59}, "Si5": {"Vzz_1e21_V_per_m2": -2.89, "asymmetry": 0.99}, "Si6": {"Vzz_1e21_V_per_m2": 3.33, "asymmetry": 0.74}, "Si7": {"Vzz_1e21_V_per_m2": 2.63, "asymmetry": 0.22}, "Si8": {"Vzz_1e21_V_per_m2": 3.4, "asymmetry": 0.47}}}, "structure": {"cell": {"a": 7.743, "b": 7.511, "c": 14.729, "beta": 90.43}, "sites": [["La", "2a", 0.0713, 0.0076, 0.1565], ["Y", "2a", 0.0666, 0.0136, 0.8498], ["Y", "2a", 0.0698, 0.2944, 0.3726], ["Y", "2a", 0.0748, 0.2908, 0.6255], ["Y", "2a", 0.2393, 0.3367, 0.9997], ["Y", "2a", 0.2607, 0.6222, 0.4996], ["Y", "2a", 0.4295, 0.6658, 0.1276], ["Y", "2a", 0.4285, 0.6683, 0.8703], ["Y", "2a", 0.4352, 0.9472, 0.6495], ["Y", "2a", 0.4341, 0.9445, 0.3525], ["Si", "2a", 0.1272, 0.7206, 0.9982], ["Si", "2a", 0.1455, 0.9946, 0.5], ["Si", "2a", 0.2216, 0.6251, 0.2913], ["Si", "2a", 0.2308, 0.6176, 0.7047], ["Si", "2a", 0.2771, 0.3469, 0.21], ["Si", "2a", 0.2835, 0.3369, 0.7877], ["Si", "2a", 0.3595, 0.9626, 0.9991], ["Si", "2a", 0.3765, 0.2391, 0.4992]], "relaxed_in": "r²SCAN", "starting_structure": "a calculated one from the Materials Project"}, "ground_state": {"method": "r²SCAN", "program": "dft", "energy_above_hull_meV_per_atom": 11, "magnetic_order": "ferromagnetic", "kind_of_order_is_decided_in_this_method": false}, "notes_on_the_results": {"notes": ["Among the atoms of La, Vzz lies along 2 different directions.", "At Y1, Y2, Y3, Y4, Y5, Y6, Y7, Y8, Y9, Si1, Si2, Si3, Si4, Si5, Si6, Si7 and Si8, a coarser mesh of k-points may change the gradient by up to a quarter, or by 0.04 × 10²¹ V/m² where it is small.", "Where the asymmetry is near 1, Vzz's sign and axis say little.", "The remaining notes are on the crystal's structure and ground state.", "The magnetic order is undecided, since the lowest states are too close to rank with confidence. DFT often gives a metal weak moments that the real one lacks, so this one's may not be real."]}, "run_times": {"this_property": ["r²SCAN single point with electric field gradients, 2 runs (36 atoms, spin-polarised): 2.5 min (64 k-points) and 3.4 min (120 k-points) on 16 vCPUs (AMD EPYC)."]}}